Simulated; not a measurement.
{"material": "amorphous Al₀.₅Ho₀.₅O₁.₂₉N₀.₁₄ on 4H-SiC", "family": "amorphous insulators on GaN and silicon carbide", "design": {"channel": "4H-SiC", "host": "Ho", "guest": "Al", "share": 0.5, "nitrogen": 0.1}, "what": "one cell of amorphous Al₀.₅Ho₀.₅O₁.₂₉N₀.₁₄", "formula": "Al22Ho22N6O57", "method": "Quenched from the melt with the learned potential PET-MAD, which also gave the vibrations, and relaxed with its cell in r²SCAN (our DFT code). The gap with vibrations is from one snapshot, so its difference from the gap at rest is noisy. A gap is at Γ. It passes over one filled level for every 20 anions, and up to as many empty ones that are spread over fewer than ten atoms. The optical permittivity is from r²SCAN in VASP.", "check_against_measurements": {"summary": "Barriers for holes were compared with 18 photoemission values from three groups, mostly of simple oxides on GaN. A change of insulator within one group's values was 0.63 eV off, against 1.03 eV for predicting no change, but among the metal oxides alone it was hardly better than predicting no change. Barriers for electrons failed the same check (1.6 eV off, no better than no change), and oxynitrides, the interface's own dipole and the other properties are unchecked.", "properties": {"barrier for holes": {"bar": "missed, with an error in a change of 0.63 eV, where 0.5 was allowed and predicting no change gives 1.03", "least_change_taken_as_resolved": "0.65 eV"}}, "failed": {"barrier for electrons": "an error in a change of 1.63 eV, against a bar of 0.50 and 1.60 for predicting no change"}}, "known_limit": "Against 12 measured cases on GaN and SiC, ten of this method's conduction edges were within about 0.8 eV, as often high as low. MgO's was about 3 eV too low, and that of an oxide of Al and Ti 1.5 eV too high. So a change in the barrier for electrons between insulators was no better than predicting none. Where our DFT code holds a lanthanide's 4f shell in the core, it uses pslibrary's PAW files with an added f projector. That projector was set by agreement with VASP, so a repeat in VASP isn't wholly independent.", "caveats": ["The learned potential treated Ho as Y. DFT has Ho with its 4f shell in the core, so the edges leave out any 4f levels.", "By our own rule, a cell is partly crystallised if its cations' strongest Bragg peak is over half a perfect crystal's. Glassy ones have 0.15 to 0.4 of it, and some lie between.", "The hybrid's gaps of these glasses can miss those of real films by about 2 eV either way. Silica's is 9.9 eV against a measured 8.9 (Afanas'ev and Stesmans, 2000), and MgO's barriers on GaN are 2.3 eV for holes and 0.1 for electrons, against a measured 1.2 and 2.8 (Supardan and colleagues, 2019)."], "quench_ps": 14.4, "partly_crystallised": false, "density_g_cm3": 6.086, "optical_permittivity_zz": 3.476, "gap_ev": {"r2scan": 3.383, "hse06": 4.252, "dielectric_dependent_pbe0": 5.298, "dielectric_dependent_pbe0_with_vibrations": 5.179}, "cations": {"Al": {"anions_around": 4.091, "median_bond_angstrom": 1.78}, "Ho": {"anions_around": 6.409, "median_bond_angstrom": 2.306}}, "largest_force_left_ev_angstrom": 0.054, "structure_from_learned_potential": {"lattice_angstrom": [[11.365, 0.0, 0.0], [0.0, 11.365, 0.0], [0.0, 0.0, 11.365]], "sites_fractional": [["O", 0.4385, 0.3188, 0.4557], ["O", 0.5778, 0.8549, 0.5459], ["O", 0.9724, 0.4384, 0.9285], ["Ho", 0.0989, 0.9248, 0.4716], ["O", 0.8419, 0.5415, 0.6199], ["O", 0.6287, 0.8227, 0.0656], ["Ho", 0.3256, 0.9926, 0.2839], ["Ho", 0.8492, 0.5459, 0.8258], ["Al", 0.4699, 0.5436, 0.8086], ["O", 0.572, 0.3143, 0.2683], ["Al", 0.4187, 0.3254, 0.3078], ["O", 0.7194, 0.5978, 0.974], ["N", 0.0239, 0.6444, 0.7849], ["Ho", 0.7604, 0.6446, 0.2613], ["Ho", 0.1406, 0.5029, 0.8928], ["O", 0.4815, 0.1227, 0.5969], ["Al", 0.1581, 0.469, 0.4599], ["Ho", 0.9382, 0.2893, 0.0506], ["O", 0.1419, 0.4302, 0.3089], ["O", 0.644, 0.0425, 0.0405], ["Al", 0.6395, 0.3262, 0.7742], ["Al", 0.531, 0.7714, 0.6735], ["Al", 0.0066, 0.7529, 0.6666], ["O", 0.7289, 0.4647, 0.2027], ["O", 0.0117, 0.9846, 0.8723], ["O", 0.8923, 0.8706, 0.6757], ["Al", 0.9836, 0.4476, 0.3102], ["O", 0.4507, 0.8219, 0.2984], ["O", 0.7572, 0.6632, 0.4536], ["N", 0.9454, 0.603, 0.3075], ["Al", 0.3598, 0.603, 0.5903], ["O", 0.9176, 0.9399, 0.362], ["O", 0.4709, 0.2931, 0.0543], ["O", 0.1345, 0.848, 0.6654], ["Ho", 0.0645, 0.7915, 0.9128], ["O", 0.5611, 0.8721, 0.7871], ["Al", 0.751, 0.3331, 0.2871], ["N", 0.7519, 0.3476, 0.4533], ["O", 0.0729, 0.8869, 0.0798], ["Al", 0.7028, 0.1418, 0.9342], ["O", 0.5409, 0.4156, 0.8674], ["O", 0.1696, 0.8765, 0.3086], ["O", 0.0326, 0.2333, 0.6831], ["Ho", 0.3812, 0.3091, 0.629], ["Al", 0.2745, 0.8403, 0.7299], ["Al", 0.3053, 0.7042, 0.9876], ["Al", 0.4653, 0.2744, 0.903], ["O", 0.6838, 0.8545, 0.3214], ["O", 0.3735, 0.7447, 0.6572], ["O", 0.3174, 0.2542, 0.8626], ["Ho", 0.2738, 0.2311, 0.07], ["O", 0.754, 0.2641, 0.0091], ["Al", 0.0304, 0.0275, 0.034], ["Ho", 0.5481, 0.1486, 0.1722], ["O", 0.5484, 0.6269, 0.201], ["O", 0.9149, 0.0731, 0.1278], ["O", 0.784, 0.3675, 0.7646], ["Ho", 0.8844, 0.3485, 0.6011], ["N", 0.1049, 0.1644, 0.9998], ["O", 0.2299, 0.6375, 0.2227], ["O", 0.3368, 0.9791, 0.7424], ["O", 0.7278, 0.0543, 0.5374], ["Ho", 0.6522, 0.5136, 0.5464], ["Al", 0.1282, 0.2183, 0.5612], ["O", 0.0023, 0.4633, 0.4807], ["O", 0.2038, 0.3506, 0.5406], ["O", 0.729, 0.1528, 0.2812], ["O", 0.7755, 0.053, 0.8271], ["Ho", 0.066, 0.7452, 0.2149], ["O", 0.3923, 0.0466, 0.0872], ["Al", 0.3493, 0.0455, 0.6024], ["Ho", 0.482, 0.9373, 0.9568], ["O", 0.3715, 0.4549, 0.2401], ["O", 0.8439, 0.7682, 0.1344], ["Ho", 0.3883, 0.6307, 0.3312], ["O", 0.5719, 0.6259, 0.7201], ["N", 0.5796, 0.1845, 0.8339], ["O", 0.2486, 0.5898, 0.4851], ["Ho", 0.7721, 0.9477, 0.1754], ["Ho", 0.1471, 0.1324, 0.8104], ["O", 0.1935, 0.4095, 0.0639], ["O", 0.0664, 0.1263, 0.4559], ["Al", 0.5537, 0.8978, 0.3942], ["O", 0.5142, 0.0402, 0.3442], ["Ho", 0.7983, 0.8667, 0.4923], ["O", 0.8443, 0.8127, 0.9028], ["O", 0.4823, 0.5973, 0.495], ["O", 0.2951, 0.9746, 0.4794], ["O", 0.3581, 0.4986, 0.705], ["O", 0.39, 0.5891, 0.9317], ["Al", 0.9087, 0.6045, 0.4768], ["Al", 0.2256, 0.4867, 0.1909], ["Ho", 0.6228, 0.0327, 0.6944], ["Al", 0.5182, 0.7707, 0.1612], ["O", 0.2473, 0.1559, 0.6357], ["Al", 0.7539, 0.7436, 0.006], ["O", 0.5748, 0.3567, 0.6394], ["Ho", 0.6119, 0.2005, 0.4571], ["O", 0.2618, 0.8063, 0.878], ["O", 0.1575, 0.6534, 0.0114], ["O", 0.9837, 0.738, 0.515], ["Ho", 0.9202, 0.1362, 0.3243], ["Al", 0.8721, 0.937, 0.8143], ["O", 0.3987, 0.7949, 0.068], ["Ho", 0.5862, 0.4652, 0.085], ["N", 0.9177, 0.319, 0.2457], ["O", 0.3422, 0.2007, 0.2539]]}, "structure_after_r2scan": {"lattice_angstrom": [[11.324, 0.023, 0.328], [0.023, 11.191, 0.121], [0.328, 0.121, 11.245]], "sites_fractional": [["O", 0.4368, 0.3152, 0.4556], ["O", 0.588, 0.8586, 0.5357], ["O", 0.9832, 0.414, 0.9271], ["Ho", 0.1095, 0.923, 0.476], ["O", 0.8367, 0.5304, 0.6267], ["O", 0.6307, 0.8176, 0.055], ["Ho", 0.3403, 0.9939, 0.2892], ["Ho", 0.8557, 0.5118, 0.8281], ["Al", 0.4503, 0.5468, 0.8138], ["O", 0.5592, 0.3194, 0.2587], ["Al", 0.4068, 0.3207, 0.3089], ["O", 0.714, 0.5825, 0.9486], ["N", 0.0095, 0.6415, 0.7984], ["Ho", 0.7583, 0.6388, 0.2629], ["Ho", 0.1457, 0.5071, 0.9025], ["O", 0.4883, 0.1159, 0.601], ["Al", 0.1593, 0.4823, 0.459], ["Ho", 0.9372, 0.2795, 0.0652], ["O", 0.146, 0.4818, 0.3017], ["O", 0.6658, 0.0411, 0.0335], ["Al", 0.6274, 0.3237, 0.768], ["Al", 0.5261, 0.7806, 0.6695], ["Al", 0.0009, 0.7516, 0.676], ["O", 0.7469, 0.4597, 0.1952], ["O", 0.016, 0.9814, 0.88], ["O", 0.8887, 0.8755, 0.6778], ["Al", 0.9909, 0.4555, 0.311], ["O", 0.468, 0.8192, 0.2872], ["O", 0.7536, 0.6654, 0.4615], ["N", 0.9387, 0.609, 0.3136], ["Al", 0.3543, 0.6163, 0.5943], ["O", 0.9445, 0.9263, 0.367], ["O", 0.4657, 0.2882, 0.0562], ["O", 0.1308, 0.8421, 0.6625], ["Ho", 0.0226, 0.7736, 0.9441], ["O", 0.5621, 0.8866, 0.7746], ["Al", 0.7749, 0.3393, 0.2936], ["N", 0.7467, 0.3656, 0.4544], ["O", 0.0292, 0.884, 0.1058], ["Al", 0.71, 0.155, 0.9255], ["O", 0.5281, 0.416, 0.8629], ["O", 0.1914, 0.8642, 0.3122], ["O", 0.0346, 0.2366, 0.6833], ["Ho", 0.3721, 0.3151, 0.6311], ["Al", 0.2538, 0.8398, 0.7501], ["Al", 0.2857, 0.7069, 0.0124], ["Al", 0.458, 0.2714, 0.9048], ["O", 0.7103, 0.8596, 0.3069], ["O", 0.3668, 0.7561, 0.6676], ["O", 0.3152, 0.2528, 0.8582], ["Ho", 0.2725, 0.2243, 0.0819], ["O", 0.7375, 0.2756, 0.0189], ["Al", 0.029, 0.027, 0.0396], ["Ho", 0.57, 0.152, 0.1681], ["O", 0.5517, 0.6167, 0.189], ["O", 0.9036, 0.0814, 0.1261], ["O", 0.7767, 0.3434, 0.7615], ["Ho", 0.8809, 0.3378, 0.5945], ["N", 0.1097, 0.161, 0.0093], ["O", 0.2766, 0.6587, 0.1761], ["O", 0.3089, 0.9847, 0.7559], ["O", 0.7542, 0.0651, 0.5146], ["Ho", 0.6485, 0.5207, 0.5563], ["Al", 0.1306, 0.2191, 0.5556], ["O", 0.0036, 0.4623, 0.482], ["O", 0.2072, 0.3543, 0.5254], ["O", 0.7318, 0.1811, 0.2851], ["O", 0.7897, 0.0769, 0.8108], ["Ho", 0.0758, 0.7402, 0.2295], ["O", 0.4096, 0.0493, 0.096], ["Al", 0.3517, 0.0426, 0.6095], ["Ho", 0.5063, 0.952, 0.9554], ["O", 0.367, 0.4576, 0.2485], ["O", 0.8417, 0.7273, 0.1066], ["Ho", 0.3963, 0.6294, 0.3317], ["O", 0.5567, 0.632, 0.723], ["N", 0.5769, 0.1783, 0.8373], ["O", 0.2487, 0.604, 0.4863], ["Ho", 0.7945, 0.9205, 0.1344], ["Ho", 0.1547, 0.1343, 0.813], ["O", 0.205, 0.4065, 0.0643], ["O", 0.0626, 0.1229, 0.4603], ["Al", 0.5721, 0.8964, 0.3787], ["O", 0.5271, 0.0425, 0.338], ["Ho", 0.8095, 0.8582, 0.49], ["O", 0.8276, 0.843, 0.916], ["O", 0.482, 0.6059, 0.4967], ["O", 0.3027, 0.9739, 0.4849], ["O", 0.3445, 0.5032, 0.7064], ["O", 0.3502, 0.5861, 0.9305], ["Al", 0.9032, 0.6003, 0.4831], ["Al", 0.241, 0.5019, 0.1739], ["Ho", 0.6413, 0.0403, 0.6816], ["Al", 0.511, 0.7594, 0.1408], ["O", 0.2504, 0.1605, 0.6295], ["Al", 0.7438, 0.7266, 0.9878], ["O", 0.5657, 0.3533, 0.6352], ["Ho", 0.6064, 0.2148, 0.4496], ["O", 0.2185, 0.7939, 0.8964], ["O", 0.1202, 0.641, 0.0432], ["O", 0.9795, 0.7303, 0.5246], ["Ho", 0.9044, 0.1168, 0.3439], ["Al", 0.8798, 0.953, 0.8119], ["O", 0.4079, 0.8007, 0.0381], ["Ho", 0.6023, 0.4413, 0.086], ["N", 0.9392, 0.3148, 0.2596], ["O", 0.3229, 0.1975, 0.2673]]}, "run_times": ["r²SCAN and HSE06 on the channel's crystal in our DFT code (8 atoms): 8 s on 16 vCPUs (Intel Xeon).", "melt, quench and vibrations of the glass with PET-MAD, 6 runs (107 atoms): 2,493 to 2,924 s each on 4 vCPUs (AMD EPYC).", "r²SCAN relaxation of the glass in our DFT code, 6 runs (107 atoms): 210 to 555 s each on 16 vCPUs (Intel Xeon).", "levels of the glass in our DFT code, once with HSE06 and twice with dielectric-dependent PBE0, 6 runs (107 atoms): 309 to 579 s each on 16 vCPUs (Intel Xeon).", "melt and quench of the insulator on the channel with PET-MAD, 10 runs (286 atoms): 838 to 1,569 s each on 16 vCPUs (AMD EPYC, Intel Xeon).", "r²SCAN relaxation of the stack in our DFT code, 10 runs (382 atoms): 249 to 784 s each on 16 vCPUs (Intel Xeon)."]}